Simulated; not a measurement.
{"formula": "MgPtSc2O6", "space_group": "R-3", "property": "Bader charges", "method": {"name": "r²SCAN, with Bader's analysis of the density", "program": "our DFT code", "known_error": "In our tests on over 100 crystals, our DFT code's and VASP's mean charges of an element differed by 0.01 e in the median, and by about 0.3 e at most, in perchlorates, where our DFT code's match a calculation with all the electrons."}, "notes": ["A Bader charge is not an oxidation state: in a salt it's usually smaller, and in an alloy it also counts how the atoms share the space.", "Our own script averages the atoms' charges, and gives any maximum of the density on a bond between two like atoms of a non-metal or metalloid to those atoms.", "The values leave out spin–orbit coupling.", "The remaining notes are on the crystal's structure and ground state.", "In our tests on compounds of Rh, Ir, Pd, Pt or Au with oxygen or a halogen, the gap in r²SCAN was typically 30 to 50% narrower than HSE06's, which may itself be too wide."], "structure": {"cell": {"a": 5.329, "c": 13.891}, "sites": [["Mg", "3a", 0, 0, 0], ["Pt", "3b", 0, 0, 0.5], ["Sc", "6c", 0, 0, 0.2925], ["O", "18f", 0.0251, 0.3049, 0.5919]], "relaxed_in": "r²SCAN", "starting_structure": "a calculated one from the Alexandria database"}, "values": {"mean_charges_e": {"Mg": 1.76, "Pt": 1.62, "Sc": 2.08, "O": -1.26}, "mean_basin_volumes_Å3": {"Mg": 4.6, "Pt": 12.6, "Sc": 9.0, "O": 13.1}}, "ground_state": {"method": "r²SCAN", "program": "our DFT code", "energy_above_hull_meV_per_atom": 105, "magnetic_order": "none"}, "run_times": {"this_property": ["Our DFT code, r²SCAN single point with Bader charges (10 atoms, 7×7×7 k-mesh): 12 s on 4 vCPUs (AMD EPYC)."]}}